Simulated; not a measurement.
{"formula": "MoPt", "space_group": "Pmma", "property": "relaxed structure and ground state", "method": {"name": "vdW-DF2", "program": "VASP 6.6.1", "in_general": "The crystal is relaxed with density functional theory in VASP, a plane-wave PAW code, using vdW-DF2, a nonlocal van der Waals functional, with spin. DFT starts from a learned potential's guess (PET-MAD or PET-OMat) where that lies near the starting structure, and from the starting structure too where the guess goes far. A few collinear magnetic orders are tried wherever a moment survives, and the relaxation keeps the starting symmetry unless such an order lowers it. All this is at 0 K, for perfectly ordered crystals, without zero-point energy, spin–orbit coupling or a Hubbard U. VASP gives the energies, forces and stresses, and our own optimiser moves the atoms and the cell, with the stress corrected for the finite cutoff."}, "structure": {"cell": {"a": 4.616, "b": 2.83, "c": 5.107}, "sites": [["Mo", "2e", 0.25, 0, 0.1614], ["Pt", "2f", 0.25, 0.5, 0.6658]], "relaxed_in": "vdW-DF2", "starting_structure": "a calculated one from the Materials Project", "before_relaxation": {"space_group": "Pmma", "cell": {"a": 4.477, "b": 2.734, "c": 4.958}, "sites": [["Mo", "2e", 0.25, 0, 0.1618], ["Pt", "2f", 0.25, 0.5, 0.6627]]}}, "values": {"volume_Å3_per_atom": 16.68, "density_g_per_cm3": 14.49, "formation_energy_eV_per_atom": -0.266, "band_gap_eV": 0.0, "magnetic_order": "none"}, "notes_on_the_results": {"notes": ["Relaxed MoPt: space group Pmma, 4 atoms in the primitive cell, 16.68 Å³ per atom, 14.49 g/cm³", "Neighbours: Mo has 4 Mo (2 at 2.83 and 2 at 2.84 Å) and 8 Pt (4 at 2.85, 2 at 2.90 and 2 at 2.94 Å) [anticuboctahedron]. Pt has 4 Pt (2 at 2.83 and 2 at 2.86 Å) and 8 Mo (4 at 2.85, 2 at 2.90 and 2 at 2.94 Å) [anticuboctahedron].", "Formation energy: −0.266 eV per atom, from bcc Mo (space group Im-3m) and fcc Pt (space group Fm-3m).", "Magnetism: no moments. No lower state came from starting with parallel or opposed spins.", "Band gap (vdW-DF2): none, so it is a metal. The density of states at the Fermi level, averaged over about 0.1 eV, is 0.95 per eV per atom."]}, "run_times": {"this_calculation": ["VASP, vdW-DF2 single point, 8 runs (light settings): from 40 s (4 atoms, 72 k-points, spin-polarised) to 2.7 min (8 atoms, 180 k-points, spin-polarised) on 16 vCPUs, summing to 11 min.", "The learned potential PET-OMat, finite-difference Hessian to precondition DFT's relaxation, 2 runs (4 atoms): 9 s each on 4 vCPUs (AMD EPYC).", "VASP, vdW-DF2 relaxation, 2 runs (4 atoms, 4 steps): 2.1 min (320 k-points) and 6.0 min (1,664 k-points) on 16 vCPUs (Intel Xeon).", "VASP, vdW-DF2 single point with band energies (4 atoms, 660 k-points, bands at 282 k-points): 82 s on 16 vCPUs (Intel Xeon).", "Together these used 5.5 vCPU-hours."]}}